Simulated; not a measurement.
{"formula": "Pb3TcO6", "space_group": "Cmc2_1", "property": "band gap", "method": {"name": "HSE06, without phonons or spin–orbit coupling", "program": "dft", "known_error": "In our one test on a magnet of a 4d or 5d metal HSE06's gap was about 2 eV wider than the measured one, and in 44 magnetic insulators of 3d metals it missed by 0.7 eV on average."}, "notes": ["Whether the gap is direct is judged in the zone of the magnetic cell, which is twice as large as the crystal's primitive cell and folds its bands.", "Spin–orbit coupling, which is left out, may narrow this gap.", "In our tests on 186 insulators with lead, it took 0.3 eV off the gap in the median, and up to 1.4.", "An atomic sphere holds only a third to three quarters of a 4d or 5d ion's spin.", "The remaining notes are on the crystal's structure and ground state.", "r²SCAN+rVV10 can choose the wrong magnetic order, or give one to a crystal that really has none."], "caution": "Some of these results are doubtful; see the notes after them.", "values": {"band_gap_eV": 1.52, "gap_type": "indirect, but nearly direct", "least_direct_gap_eV": 1.55, "band_gap_with_spin_orbit_eV": null, "sizes_of_the_largest_moments_within_atomic_spheres_μB": {"Tc": 0.42}}, "structure": {"cell": {"a": 9.265, "b": 12.756, "c": 5.995}, "sites": [["Pb", "4a", 0, 0.0962, 0], ["Pb", "8b", 0.2022, 0.4124, 0.0217], ["Tc", "4a", 0, 0.2932, 0.544], ["O", "4a", 0, 0.2621, 0.2602], ["O", "4a", 0, 0.4326, 0.5569], ["O", "8b", 0.1503, 0.2349, 0.679], ["O", "8b", 0.1617, 0.0108, 0.2556]], "relaxed_in": "r²SCAN+rVV10", "starting_structure": "a calculated one from the Open Quantum Materials Database"}, "ground_state": {"method": "r²SCAN+rVV10", "program": "dft", "energy_above_hull_meV_per_atom": 58, "band_gap_eV": 0.25, "band_gap_with_spin_orbit_eV": 0.24, "magnetic_order": "antiferromagnetic"}, "notes_on_the_results": {"notes": ["HSE06 can hold up moments and open a false gap in a compound of a 4d or 5d metal that is really a metal, as many ruthenates and molybdates are.", "HSE06 with spin–orbit coupling isn't set up here for magnets. The change that the coupling makes in r²SCAN+rVV10 would leave a gap of 1.50 eV, but what it does to this partly filled shell there needn't hold in HSE06.", "The remaining notes are on the crystal's structure and ground state.", "The ground state's band edges weren't searched for again with spin–orbit coupling, so its gap with that may be too wide."]}, "run_times": {"this_property": ["HSE06 single point with band energies, 3 runs (40 atoms, 18 k-points, spin-polarised): from 2.1 min (bands at 6 k-points) to 3.7 min (bands at 8 k-points) on 32 vCPUs (Intel Xeon), summing to 8.6 min."]}}